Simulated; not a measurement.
{"reaction": "GeCpCl3 → GeCl3 + Cp", "what": "Loss of Cp from trichloro(cyclopentadienyl)germane as a radical, in the gas", "ligands": {"Cp": "cyclopentadienyl"}, "about": "Each species is calculated as one uncharged molecule in vacuum, in its lowest form found, whatever its form in a real solid, liquid or vapour. Molecules are chosen to fill series, and some have never been made.", "series": ["Loss of Cp from MCpCl3 as a radical, in the gas", "Loss of X from GeCl3X as a radical, in the gas"], "method": {"program": "Our DFT code, in Gaussian basis sets, with all electrons and scalar relativity (X2C).", "structures": "Shapes, conformers and spins were searched with the learned potential OrbMol-v2. The lowest few of each spin were then relaxed in PBE0-D3(BJ), which also gave the harmonic vibrations. That used x2c-TZVPPall on C and H, and the energies' basis on other atoms.", "energies": "Single points on those structures, each with a search for lower electronic states, in x2c-TZVPPall (quadruple zeta from K on) with added diffuse functions, and with no counterpoise correction. Open shells are unrestricted, and so is a singlet where that lowers it. Each species has the spin that is lowest in ωB97M-V, which is the main method. ωB97M(2) is a double hybrid.", "CCSD(T)": "On restricted Hartree–Fock orbitals, in x2c-TZVPPall, plus MP2's change on going to x2c-QZVPPall with added diffuse functions. Hf to Hg instead have cc-pwCVTZ-PP and cc-pwCVQZ-PP, with core potentials. The valence is correlated, with any shells just under it, and the rest is frozen. It isn't extrapolated to a complete basis.", "ωB97M-V in PySCF": "A repeat in a second code, PySCF, on the same structures, in def2-TZVPPD, which has core potentials beyond Kr and otherwise no relativity.", "thermal_terms": "An ideal gas at 1 bar, of rigid rotors with PBE0-D3(BJ)'s unscaled harmonic vibrations. The entropy of modes under about 100 cm⁻¹ is damped by Grimme's formula. Only one conformer counts, so entropies and free energies of floppy molecules are rough. All the methods share these terms, and the spin–orbit shift.", "charges_and_bond_orders": "Intrinsic charges and spin populations come from our DFT code's own form of intrinsic atomic orbitals, and bond orders are Wiberg–Mayer indices in similar orbitals.", "spin_orbit_coupling": "Only degenerate radicals' first-order lowering is counted, from their PBE0 orbitals, or for a free atom from our DFT code's built-in PBE atom."}, "check_against_measurements": "This reaction counts as unchecked, as the check had too few cases like it. On 36 measured main-group bond enthalpies (nearly all to H, halogens or alkyls, and none of them to Ga or In), ωB97M-V is off by a mean of 10 kJ/mol (3.1%), and passes the marks that were set beforehand.", "check_of_the_search": "Of 139 random reactions that were searched again, with 2.5 times the effort and other random starts, 0 of 263 species and 2 of 32 saddles came out over 4 kJ/mol lower. The largest fall in a barrier was 41 kJ/mol (13%). The reaction enthalpies moved by a mean of 0.1 kJ/mol (0.04%). That leaves out 1 whose repeat hadn't ended.", "products_less_reactants": {"enthalpy_at_298_K_kJ_per_mol": {"ωB97M-V": 249.6, "PBE0-D3(BJ)": 244.0, "r²SCAN-D4": 227.7, "ωB97M(2)": 266.5, "CCSD(T)": 268.4, "ωB97M-V in PySCF": 258.7}, "agreement": "The 6 values agree on its sign. They span 41 kJ/mol, or 16% of ωB97M-V's.", "its_parts_kJ_per_mol": {"ωB97M-V electronic energy": 262.7, "spin–orbit shift": 0.0, "PBE0-D3(BJ) zero-point energy": -16.1, "heating to 298 K": 2.9}, "PBE0-D3(BJ)_entropy_at_298_K_J_per_mol_K": 194, "ωB97M-V_Gibbs_energy_at_1_bar_kJ_per_mol": {"298 K": 192, "500 K": 151, "700 K": 111}, "D3(BJ)_dispersion's_part_of_PBE0's_value_kJ_per_mol": 18.9}, "the_broken_bond_in_PBE0-D3(BJ)": {"ligand": "Cp", "binds": "by 1 of its 5 possible donor atoms", "distances_Å": {"Ge–C": [1.958, 2.772, 2.772, 3.583, 3.584]}, "sum_of_those_bonds'_orders": 0.91, "relaxed_force_constant_N_per_m": 224, "ligand's_intrinsic_charge_e": -0.17, "ligand's_Bader_charge_e": -0.24, "electronic_energy_to_part_the_unrelaxed_fragments_kJ_per_mol": 308, "their_relaxation_afterwards_kJ_per_mol": {"the rest": -1, "the ligand": -50}}, "ceilings_on_the_rate": {"method": "A rough ceiling, as no path was searched: the equilibrium constant, times the rate at which the two products would rejoin if every collision of hard spheres 5 Å across did so, and at most kT/h. A barrier to rejoining, a change of spin or the need to line up makes the real rate lower, perhaps by powers of ten. It's the forward rate alone, in the high-pressure limit, so a small molecule at a reactor's pressure can be far slower, and a surface far faster. The rates aren't checked against measurements, and an error of 10 kJ/mol changes one 8-fold at 300 °C. The methods share their entropies, whose error can be tenfold too, and isn't in the spread.", "200 °C": {"log10_of_the_rate_per_s": {"PBE0-D3(BJ)": -6.9, "r²SCAN-D4": -5.1, "ωB97M(2)": -9.4, "CCSD(T)": -9.6}, "spread_across_methods_in_powers_of_ten": 4.5, "in_ωB97M-V": {"set_by": "the products' parting", "ΔH_kJ_per_mol": 249, "log10_of_the_prefactor_of_exp(−ΔH/RT)_per_s": 19.9}}, "300 °C": {"log10_of_the_rate_per_s": {"PBE0-D3(BJ)": -2.2, "r²SCAN-D4": -0.8, "ωB97M(2)": -4.3, "CCSD(T)": -4.5}, "spread_across_methods_in_powers_of_ten": 3.7, "in_ωB97M-V": {"set_by": "the products' parting", "ΔH_kJ_per_mol": 248, "log10_of_the_prefactor_of_exp(−ΔH/RT)_per_s": 19.9}}, "400 °C": {"log10_of_the_rate_per_s": {"PBE0-D3(BJ)": 1.0, "r²SCAN-D4": 2.3, "ωB97M(2)": -0.7, "CCSD(T)": -0.8}, "spread_across_methods_in_powers_of_ten": 3.2, "in_ωB97M-V": {"set_by": "the products' parting", "ΔH_kJ_per_mol": 247, "log10_of_the_prefactor_of_exp(−ΔH/RT)_per_s": 19.8}}}, "species": [{"species": "GeCpCl3", "name": "trichloro(cyclopentadienyl)germane", "formula": "C5H5Cl3Ge", "spin": "singlet", "starts_relaxed": {"by the learned potential": 24, "by DFT, until clearly higher": 1}, "in_PBE0-D3(BJ)": {"bonds_to_the_centre": [{"ligand": "Cp", "count": 1, "binds": "by 1 of its 5 possible donor atoms", "distances_Å": {"Ge–C": [1.958, 2.772, 2.772, 3.583, 3.584]}, "sum_of_those_bonds'_orders": 0.91, "relaxed_force_constant_N_per_m": 224, "ligand's_intrinsic_charge_e": -0.17}, {"ligand": "Cl", "count": 2, "distances_Å": {"Ge–Cl": 2.138}, "bond_order": 0.87, "relaxed_force_constant_N_per_m": 248, "ligand's_intrinsic_charge_e": -0.3}, {"ligand": "Cl", "count": 1, "distances_Å": {"Ge–Cl": 2.123}, "bond_order": 0.9, "relaxed_force_constant_N_per_m": 262, "ligand's_intrinsic_charge_e": -0.28}], "angles_degrees": {"Cl–Ge–Cl": [107, 108], "Cl–Ge–Cp": [110, 113]}, "centre's_charge_e": {"intrinsic": 1.04, "Bader": 1.85}, "dipole_moment_D": 2.6, "highest_filled_level_eV": -7.07, "orbital_gap_eV": 5.08, "zero_point_energy_kJ_per_mol": 231.2, "entropy_at_298_K_J_per_mol_K": 428, "strongest_harmonic_infrared_bands_[cm⁻¹,km/mol]": [[421, 68], [429, 80], [439, 71], [693, 49], [790, 82]], "atoms_Å": "Ge 0.000 0.000 0.000; C 1.392 -1.291 -2.021; C 1.701 -0.380 -0.892; C 2.495 -1.206 0.050; C 2.569 -2.457 -0.447; C 1.888 -2.509 -1.727; H 0.832 -1.001 -2.897; H 2.094 0.608 -1.142; H 2.900 -0.842 0.982; H 3.053 -3.298 0.029; H 1.794 -3.395 -2.339; Cl -1.290 1.096 -1.306; Cl -1.027 -1.752 0.619; Cl 0.323 1.221 1.725"}}, {"species": "GeCl3", "name": "germanium trichloride", "formula": "Cl3Ge", "spin": "doublet", "⟨S²⟩_in_ωB97M-V": 0.754, "starts_relaxed": {"by the learned potential": 16, "by DFT, until clearly higher": 3}, "in_PBE0-D3(BJ)": {"bonds_to_the_centre": [{"ligand": "Cl", "count": 3, "distances_Å": {"Ge–Cl": 2.149}, "bond_order": 0.96, "relaxed_force_constant_N_per_m": 230, "ligand's_intrinsic_charge_e": -0.26}], "angles_degrees": {"Cl–Ge–Cl": [109]}, "centre's_charge_e": {"intrinsic": 0.78, "Bader": 1.49}, "centre's_intrinsic_spin_population": 0.59, "dipole_moment_D": 1.15, "highest_filled_level_eV": -7.64, "orbital_gap_eV": 2.95, "zero_point_energy_kJ_per_mol": 9.8, "entropy_at_298_K_J_per_mol_K": 336, "strongest_harmonic_infrared_bands_[cm⁻¹,km/mol]": [[128, 3], [162, 4], [379, 9], [418, 183]], "atoms_Å": "Ge 0.000 0.000 0.000; Cl 1.586 -1.138 -0.899; Cl 0.638 2.044 0.179; Cl -0.378 -0.783 1.965"}}, {"species": "Cp", "name": "cyclopentadienyl radical", "formula": "C5H5", "smiles": "[CH]1C=CC=C1", "spin": "doublet", "⟨S²⟩_in_ωB97M-V": 0.767}], "run_times": ["search over shapes, conformers and spins, with the learned potential OrbMol-v2, 3 runs (4 to 14 atoms): 15 to 66 s each on 4 vCPUs (AMD EPYC).", "PBE0-D3(BJ) relaxations and vibrations, in our DFT code (14 atoms): 229 s on 8 vCPUs (AMD EPYC).", "single points in four functionals, with PBE0's charges and bond orders, in our DFT code (14 atoms): 156 s on 8 vCPUs (AMD EPYC).", "PBE0-D3(BJ) relaxations and vibrations, in our DFT code, 2 runs (4 to 10 atoms): 28 to 241 s each on 4 vCPUs (AMD EPYC).", "single points in four functionals, with PBE0's charges and bond orders, in our DFT code, 2 runs (4 to 10 atoms): 41 to 54 s each on 4 vCPUs (AMD EPYC).", "CCSD(T) in a triple-zeta basis, and MP2 in a quadruple-zeta one, in our DFT code (14 atoms): 461 s on 16 vCPUs (AMD EPYC).", "CCSD(T) in a triple-zeta basis, and MP2 in a quadruple-zeta one, in our DFT code, 2 runs (4 to 10 atoms): 48 to 66 s each on 8 vCPUs (AMD EPYC).", "PBE0-D3(BJ) single points of the two unrelaxed fragments, in our DFT code (4 atoms): 8 s on 4 vCPUs (AMD EPYC)."]}